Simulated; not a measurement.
{"series": "Sharp joins of CuAl2 and Ru", "what_changes": "their faces or their orientation, and with those the strains of the match", "about": "These values are gathered from the members' own records, and the series may have further members that aren't given here. A pair of members is compared in the methods that have both. The methods disagree on it if two put it in opposite orders, each by more than any stated margin, and it's otherwise too close to tell if one is within that margin. Signs are counted likewise. A percentage is null where the mean size is within the margin. Agreement between methods doesn't show that they're right.", "quantities": [{"quantity": "the specific resistance at 300 K, in fΩ m²", "methods_and_checks": ["Landauer transmission at zero bias between perfect leads, by plane-wave DFT, with every method on one structure. The value is 1/G − (1/G₁ + 1/G₂)/2, where G₁ and G₂ are the ballistic conductances of the two leads alone. This method missed its lab check. On sharp joins of 27 pairs of elemental metals, the main method differed from the resistances measured in cold, mostly sputtered multilayers by a factor of 1.8 on average, with 16 too high, and several off by over threefold. A magnet counted by a quarter of the sum of its two spins' resistances. Without the 4 pairs that mix most in those samples the mean factor was 1.6. Where two pairs' measurements differ by over 75%, it ordered them rightly 83% of the time. Through a layer of h-BN it was many orders of magnitude under the one measurement, whose transferred sheet may not have been in clean contact. We found no usable measurement for a conducting liner, a residue or a compound's join."], "members": [{"member": "Ru(0001) | Al-terminated CuAl2(110)", "note": "3:1 cells of Ru:CuAl2, with their closest rows 0° apart and strains of up to 2.3%. The given form has 3 atoms added to the upper CuAl2's perfect face. That takes diffusion, so a real interface needn't reach it. In r²SCAN, PBEsol and LAK: a crystal's potential in the slab strays from its bulk's by over 0.15 eV somewhere, so the slab may be too short.", "r²SCAN": 2.45, "PBEsol": 2.35, "LAK": 2.54}, {"member": "Ru(0001) | Al-terminated CuAl2(110), in a second orientation", "note": "13:4 cells of Ru:CuAl2, with their closest rows 14° apart and strains of up to 0.8%. The given form has 12 atoms added to the upper CuAl2's perfect face. That takes diffusion, so a real interface needn't reach it. The upper CuAl2 is Al-terminated as cut and when bare, but here its first layer is 10 Al + 3 Cu. In r²SCAN, PBEsol and LAK: a crystal's potential in the slab strays from its bulk's by over 0.15 eV somewhere, so the slab may be too short. Other forms, in r²SCAN: 1.86 (0.02 J/m² higher).", "r²SCAN": 1.93, "PBEsol": 1.87, "LAK": 1.97}], "agreement": {"margin": 0.02, "all methods": {"on_each_member's_sign": {"agree": 2, "disagree": 0}, "on_each_pair's_order": {"agree": 1, "disagree": 0}}, "PBEsol against r²SCAN": {"on_each_member's_sign": {"agree": 2, "disagree": 0}, "on_each_pair's_order": {"agree": 1, "disagree": 0}, "mean_difference": -0.08, "mean_absolute_difference_as_percent_of_the_mean_size": 3.7, "mean_absolute_difference_in_changes_between_members_as_percent_of_their_mean_size": 7.7}, "LAK against r²SCAN": {"on_each_member's_sign": {"agree": 2, "disagree": 0}, "on_each_pair's_order": {"agree": 1, "disagree": 0}, "mean_difference": 0.065, "mean_absolute_difference_as_percent_of_the_mean_size": 3.0, "mean_absolute_difference_in_changes_between_members_as_percent_of_their_mean_size": 9.6}}}, {"quantity": "the work of adhesion (the least, where several interfaces were parted), in J/m²", "methods_and_checks": ["Plane-wave DFT, at 0 K, with the other methods as single points. Works of adhesion missed our lab check, on 12 similar pairs, nearly all with Cu. Clean cells at 0 K differed from the measurements, most of which were made hot, by 99% of their size on average (10 too high)."], "members": [{"member": "Ru(0001) | Al-terminated CuAl2(110)", "note": "3:1 cells of Ru:CuAl2, with their closest rows 0° apart and strains of up to 2.3%. The given form has 3 atoms added to the upper CuAl2's perfect face. That takes diffusion, so a real interface needn't reach it. ", "r²SCAN": 4.74, "PBEsol": 4.84, "RPBE": 3.9}, {"member": "Ru(0001) | Al-terminated CuAl2(110), in a second orientation", "note": "13:4 cells of Ru:CuAl2, with their closest rows 14° apart and strains of up to 0.8%. The given form has 12 atoms added to the upper CuAl2's perfect face. That takes diffusion, so a real interface needn't reach it. The upper CuAl2 is Al-terminated as cut and when bare, but here its first layer is 10 Al + 3 Cu.", "r²SCAN": 3.97, "PBEsol": 4.13, "RPBE": 3.28}], "agreement": {"margin": 0.05, "all methods": {"on_each_member's_sign": {"agree": 2, "disagree": 0}, "on_each_pair's_order": {"agree": 1, "disagree": 0}}, "PBEsol against r²SCAN": {"on_each_member's_sign": {"agree": 2, "disagree": 0}, "on_each_pair's_order": {"agree": 1, "disagree": 0}, "mean_difference": 0.13, "mean_absolute_difference_as_percent_of_the_mean_size": 3.0, "mean_absolute_difference_in_changes_between_members_as_percent_of_their_mean_size": 7.8}, "RPBE against r²SCAN": {"on_each_member's_sign": {"agree": 2, "disagree": 0}, "on_each_pair's_order": {"agree": 1, "disagree": 0}, "mean_difference": -0.765, "mean_absolute_difference_as_percent_of_the_mean_size": 17.6, "mean_absolute_difference_in_changes_between_members_as_percent_of_their_mean_size": 19.5}}}]}